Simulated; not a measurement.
{"formula": "CaSi2", "space_group": "R-3m", "property": "optical response and colour of a metal", "method": {"name": "r²SCAN", "program": "dft", "known_error": "In our tests on 21 metals, its reflectance near 633 nm missed the measured one by 4 percentage points in the median, but by 19 to 28 in copper, TiN and AuAl₂, and in an earlier test by 38 in VN."}, "notes": ["The spectrum is that of independent particles, without local fields or spin–orbit coupling. The free electrons' damping isn't calculated, but taken as 0.1 eV. The transitions between bands are smeared by 0.1 eV, and their lifetimes, which would smooth peaks and dips, are left out.", "A reflectance is a flat surface's at normal incidence, and the colour is that of its mirror reflection in daylight. They and ε are means over polarisations. The film is free-standing and has that mean ε, and the sunlight is AM1.5G. The sphere is far smaller than the wavelength, and a value for a range is a mean over photon energy.", "The lowest plasmon is taken as the first energy at which ε₁ rises through zero with an ε₂ under 2, or under 5 if that zero is sharp. The strongest peak of energy loss can lie far higher."], "structure": {"cell": {"a": 3.867, "c": 30.373}, "sites": [["Ca", "6c", 0, 0, 0.0802], ["Si", "6c", 0, 0, 0.1824], ["Si", "6c", 0, 0, 0.3468]], "relaxed_in": "r²SCAN", "starting_structure": "a calculated one from the Materials Project"}, "values": {"unscreened_plasma_energy_of_free_electrons_eV": 2.62, "least_unscreened_plasma_energy_over_polarisations_eV": 2.21, "polarisation_of_plasmon_and_onset": "across c", "lowest_plasmon_eV": 0.69, "interband_onset_eV": 0.96, "width_of_clear_window_above_plasmon_eV": 0.27, "reflectance_percent": {"450 nm": 46, "550 nm": 43, "633 nm": 40, "650 nm": 40}, "permittivity_at_633_nm": {"ε1": 15, "ε2": 10}, "interband_ε2": {"0.5 eV": 0.57, "0.75 eV": 1.5, "1 eV": 1.1, "1.25 eV": 3.3, "1.5 eV": 7.0, "2 eV": 10, "3 eV": 15, "5 eV": 9.4}, "colour_CIELAB": {"L*": 71, "a*": -2, "b*": -3, "C*": 4}, "sunlight_absorbed_by_an_opaque_piece_percent": 61, "daylight_through_a_10_nm_film_percent": 30, "width_of_hyperbolic_range_eV": 0.0, "absorption_of_a_small_sphere_in_water_um2_per_um3": {"400 to 700 nm": 8.5, "700 to 1350 nm": 2.0}, "mean_interband_ε2_from_800_to_2500_nm": 2.6}, "ground_state": {"method": "r²SCAN", "program": "dft", "energy_above_hull_meV_per_atom": 0, "magnetic_order": "none"}, "notes_on_the_results": {"notes": ["The free electrons' plasma energy is 2.62 eV (2.8 across c and 2.2 along c). The plasmon is given for light polarised across c, where the crystal conducts best. With the transitions between bands, the lowest plasmon lies at 0.69 eV, where that polarisation's ε₁ rises through zero and ε₂, with the free electrons' part, is 2.9. With such a loss a zero counts only if its width is under a fifth of its energy, and this one's width is 0.12 eV, which depends on the assumed damping. By axis, the lowest plasmons are: 0.69 eV across c and none under 8 eV (a zero at 0.53 eV is too damped) along c.", "Up to 8 eV, the mean ε₂ of the transitions between bands has local peaks of 1.8 at 0.7 eV, 18 at 2.6 eV and 22 at 3.4 eV. For light polarised across c, the ε₂ of the transitions between bands first reaches 1 at 0.96 eV. It stays under 1 from the plasmon up to 0.96 eV, which is a clear window of 0.27 eV.", "Between 0.5 and 5 eV, a small sphere of it in water absorbs with its most prominent peak at 0.63 eV, where its cross-section for each volume is 14 μm² per μm³ and ε is −3.1 + 3.5i for the polarisation that absorbs most. By 5 eV that cross-section has risen further, to 57. The sphere's plasmon needs ε₁ near −3.5 and a small ε₂.", "From 3.51 eV to 5.05 eV, ε₁ is negative for one polarisation and positive for another, and that is the widest of several such stretches. But to count as hyperbolic it has to be larger in size than ε₂ in both, and no such range is 0.05 eV wide. Within that stretch it comes nearest at 4.39 eV, where ε is −8.4 + 13i across c and 7.7 + 12i along c."]}, "run_times": {"this_property": ["r²SCAN single point with independent-particle optics (6 atoms, 578 k-points, 48 empty bands): 44 min on 4 vCPUs (AMD EPYC)."]}}